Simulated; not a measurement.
{"formula": "BiMg2CrO6", "space_group": "Cmcm", "property": "relaxed structure and formation energy", "method": {"name": "r²SCAN+U (U = 1 eV on Cr)", "program": "dft", "known_error": "On oxides and halides with a U in our tests, it missed measured formation enthalpies by 0.03 eV per atom and volumes by 1% on average. Its competing phases and elements may have used any of our builds. Put on one zero, their energies agreed within 0.13 meV per atom in nine of ten, but about one magnetic run in fifty ended in another state."}, "notes": ["A learned potential took the relaxation's first steps, and DFT finished it. No distortion of lower symmetry was looked for, except any that an order of spins or orbitals brings, so the crystal may be unstable against one.", "The values with spin–orbit coupling rest on a further run, with no atom moved and the spins started along c. All the others leave it out. In our tests on four compounds of Pb, formation energies lay 0.12 eV per atom below measured enthalpies on average without the coupling, and 0.03 below with it.", "The hull is built from a list of measured and predicted phases of these elements, in the same method. Most of those were relaxed by a learned potential and then loosely by DFT, which in a few left the potential's cell as it was.", "The energies of the metals with a U, and of O₂, F₂ and Cl₂, each have a shift that is fitted to measured formation enthalpies.", "A label such as O1 counts that element's sites, in the structure's order.", "The formation energy is relative to rhombohedral Bi, hcp Mg, Cr's fitted energy and O₂'s fitted energy.", "Our list of phases has no other structure of this formula, so none was compared.", "r²SCAN+U can choose the wrong magnetic order, or give one to a crystal that really has none."], "caution": "Some of these results are doubtful; see the notes after them.", "structure": {"cell": {"a": 7.923, "b": 12.336, "c": 5.4}, "sites": [["Bi", "4c", 0, 0.0928, 0.25], ["Mg", "8g", 0.1936, 0.4112, 0.25], ["Cr", "4c", 0, 0.6974, 0.25], ["O", "8e", 0.1687, 0, 0], ["O", "8f", 0, 0.3843, 0.0073], ["O", "8g", 0.1695, 0.7781, 0.25]], "relaxed_in": "r²SCAN+U (U = 1 eV on Cr)", "before_relaxation": {"source": "a calculated one from the Open Quantum Materials Database", "space_group": "Cmcm", "cell": {"a": 7.894, "b": 12.146, "c": 5.388}, "sites": [["Bi", "4c", 0, 0.0969, 0.25], ["Mg", "8g", 0.1937, 0.4133, 0.25], ["Cr", "4c", 0, 0.6955, 0.25], ["O", "8e", 0.1692, 0, 0], ["O", "8f", 0, 0.3881, 0.0099], ["O", "8g", 0.1739, 0.777, 0.25]]}}, "values": {"formation_energy_eV_per_atom": -2.204, "energy_above_hull_meV_per_atom": 58, "band_gap_eV": 0.17, "gap_is_direct": false, "least_direct_gap_eV": 0.22, "density_g_per_cm3": 5.1, "volume_Å3_per_atom": 13.2, "magnetic_order": "ferromagnetic", "kind_of_order_is_decided_in_this_method": false, "net_moment_μB_per_formula_unit": 1.0, "formation_energy_with_spin_orbit_eV_per_atom": -2.162, "band_gap_with_spin_orbit_eV": 0.17, "dimensions_of_bonding": 3, "is_polar": false, "nearest_neighbours_Å": {"Cr–O": 1.67, "Mg–O": 1.97, "Bi–O": 2.22}, "neighbours": {"Bi": "4 O at 2.22 Å [BiO₄, all to one side, with angles of 74, 75 and 118°]", "Mg": "5 O (1 at 1.97, 2 at 2.04 and 2 at 2.05 Å) [MgO₅ square pyramid]", "Cr": "4 O (2 at 1.67 and 2 at 1.72 Å) [CrO₄ tetrahedron]", "O1": "2 Mg at 2.05 Å and 2 Bi at 2.22 Å", "O2": "1 Cr at 1.72 Å and 2 Mg at 2.04 Å", "O3": "1 Cr at 1.67 Å and 1 Mg at 1.97 Å"}, "shortest_distances_of_other_pairs_Å": {"Mg–Mg": 3.07, "Bi–Mg": 3.3, "Mg–Cr": 3.38, "Bi–Bi": 3.54, "Bi–Cr": 3.74}, "lowest_mixture_of_other_formulas": [{"formula": "Bi6Cr2O15", "space_group": "Ccc2", "share_of_atoms": 0.383, "formation_energy_eV_per_atom": -1.566, "structure_is_from": "the Materials Project"}, {"formula": "MgO", "space_group": "Fm-3m", "share_of_atoms": 0.3, "formation_energy_eV_per_atom": -3.047, "structure_is_from": "the Materials Project"}, {"formula": "MgCrO4", "space_group": "Cmcm", "share_of_atoms": 0.2, "formation_energy_eV_per_atom": -2.205, "structure_is_from": "the Materials Project"}, {"formula": "MgCr2O4", "space_group": "Fd-3m", "share_of_atoms": 0.117, "formation_energy_eV_per_atom": -2.621, "structure_is_from": "the Materials Project"}], "energy_above_that_mixture_meV_per_atom": 58}, "notes_on_the_results": {"notes": ["Another state ties with parallel spins, which are shown by convention.", "Through its 4 O, Bi shares edges with 2 Bi and 2 Mg, and corners with 4 Mg. Through its 5 O, Mg shares edges with 1 Bi and 1 Mg, and corners with 2 Bi, 2 Mg (Mg–O–Mg 116°) and 3 Cr. Through its 4 O, Cr shares corners with 6 Mg.", "The magnetic order is undecided, since the lowest states are too close to rank with confidence.", "The gap depends on the order: in r²SCAN+U and on the same k-points, another state, with opposed spins and no net moment, has a gap that is 0.13 eV wider.", "Occupations of the d shells' natural orbitals, out of 1 for each spin, with U = 1 eV on Cr: Cr, majority 0.96, 0.43, 0.42 × 2, 0.37 and minority 0.37 × 2, 0.36, 0.34, 0.26.", "The electrons with a U may settle in several states, and this is the lowest that a search found in this cell.", "The band gap is indirect, from the zone-boundary point k = (0, 1, 0) to Γ. Both edges of the gap belong to the majority spin. The least direct gap within one spin lies at Γ. Here k is in the reciprocal axes of the conventional cell.", "Spin–orbit coupling changes the gap by at most a third, and on average narrows the direct gaps by under a third of the least one, so the bands are taken not to be inverted by it.", "In our tests on oxides of tetravalent or pentavalent Cr, so narrow a gap in r²SCAN with a U was typically a quarter of HSE06's. So it may be several times too narrow, though the only one that we could set against measurement was too wide."]}, "run_times": {"relaxation_and_ground_state": ["The learned potential PET-OMat, first guess at the structure, which DFT may not use (20 atoms): 9 s on 4 vCPUs (Intel Xeon).", "r²SCAN+U single point, 10 runs (20 atoms): from 18 s (48 k-points, light settings) to 48 s (48 k-points, spin-polarised, light settings) on 4 vCPUs (AMD EPYC), summing to 5.6 min.", "r²SCAN+U single point, 14 runs (spin-polarised): from 15 s (20 atoms, 75 k-points, light settings) to 42 s (20 atoms, 192 k-points) on 16 vCPUs (AMD EPYC), summing to 5.9 min.", "r²SCAN+U search for the lowest filling of the orbitals, 2 runs (20 atoms, 12 k-points, spin-polarised, light settings): 21 s to 4.2 min each on 4 vCPUs (AMD EPYC).", "r²SCAN+U relaxation, 5 runs (spin-polarised): from 35 s (20 atoms, 160 k-points, 2 steps) to 77 s (40 atoms, 80 k-points, 2 steps) on 16 vCPUs (AMD EPYC), summing to 4.3 min.", "r²SCAN+U single point with band energies, 3 runs (20 atoms, spin-polarised): from 15 s (48 k-points, bands at 14 k-points) to 42 s (160 k-points, bands at 96 k-points) on 16 vCPUs (AMD EPYC), summing to 82 s.", "r²SCAN+U+SOC single point with band energies, 2 runs (20 atoms, 48 k-points): 1.9 min (bands at 14 k-points) and 9.0 min (with a search for the band edges over many further k-points) on 16 vCPUs (AMD EPYC).", "Together these used 6.7 vCPU-hours."]}}